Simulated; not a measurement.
{"formula": "Dy2O3", "space_group": "C2/m", "property": "band gap under pressure", "method": {"name": "r²SCAN, from cells of slightly less and more volume with the shape and atoms relaxed, at 0 K", "program": "our DFT code", "known_error": "In our tests of r²SCAN on nine mostly stiff crystals without moments, the gap's dE/d ln V was on average 1.0 eV from the measured one and its dE/dP 7 meV per GPa, though a soft crystal's error per GPa can be many times that; none of those tests used our PAW files with 4f in the core."}, "notes": ["With 4f held in the core, the band edges are those of the other electrons, and the real crystal may have a 4f level between them.", "The remaining notes are on the crystal's structure and ground state.", "Dy is calculated as trivalent, with its 4f electrons held in the core, so their moment and levels are left out. Its PAW file is pslibrary's, regenerated with an added f projector that was set by agreement with VASP.", "The gap in r²SCAN is usually too narrow, but the 4f levels that are left out, above all Pr's and Tb's, can really lie inside a wide gap, and make the real one narrower still."], "caution": "The crystal's structure or ground state is in some doubt; see the notes after the results.", "structure": {"cell": {"a": 13.91, "b": 3.486, "c": 8.596, "beta": 100.07}, "sites": [["Dy", "4i", 0.135, 0, 0.487], ["Dy", "4i", 0.1907, 0, 0.1373], ["Dy", "4i", 0.4669, 0, 0.1869], ["O", "2a", 0, 0, 0], ["O", "4i", 0.0287, 0, 0.6564], ["O", "4i", 0.2941, 0, 0.3764], ["O", "4i", 0.3251, 0, 0.0299], ["O", "4i", 0.3721, 0, 0.7175]], "relaxed_in": "r²SCAN", "starting_structure": "a calculated one from the Open Quantum Materials Database"}, "values": {"gap_slope_with_pressure_meV_per_GPa": 13.1, "gap_slope_with_log_volume_eV": -2.07, "least_direct_gap_slope_with_log_volume_eV": -1.82, "hydrostatic_bulk_modulus_GPa": 158}, "measured": ["Measured on Dy2O3 (Ia-3): bulk modulus 144 GPa (powder, sonic resonance).", "Measured on Dy2O3 (Ia-3): bulk modulus 150 GPa (293 K)."], "ground_state": {"method": "r²SCAN", "program": "our DFT code", "energy_above_hull_meV_per_atom": 27, "band_gap_eV": 4.56, "magnetic_order_without_4f_moments": "none"}, "notes_on_the_results": {"notes": ["With 2% less and more volume (steps of 0.02 in ln V), and the shape and atoms relaxed, the pressure changes by +3.26 and −3.04 GPa, which is a bulk modulus of 158 GPa. Each 1% of volume changes a by 0.50%, b by 0.22% and c by 0.31%, and the angles too.", "The r²SCAN gap changes by +43 meV when squeezed and by −40 meV when stretched, so dE/d ln V is −2.07 eV and dE/dP is 13.1 meV per GPa.", "The least direct gap changes by +38 meV when squeezed and by −34 meV when stretched, so its dE/d ln V is −1.82 eV and its dE/dP is 11.5 meV per GPa.", "The remaining notes are on the crystal's structure and ground state.", "The crystal lies 27 meV per atom above another structure of this formula, one from the Materials Project in space group Ia-3."]}, "run_times": {"this_property": ["Our DFT code, r²SCAN relaxation in a fixed cell, 9 runs (15 atoms, 225 k-points): from 13 s (3 steps) to 18 s (4 steps) on 16 vCPUs (AMD EPYC), summing to 2.2 min.", "Our DFT code, r²SCAN single point with band energies, 3 runs (15 atoms, 60 k-points, bands at 58 k-points): 6 to 8 s each on 16 vCPUs (AMD EPYC), summing to 22 s.", "Together these used 42 vCPU-minutes."]}}